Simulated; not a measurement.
{"material": "amorphous SiO₂/largely crystalline HfO₂ with an oxide layer of 75% Mo and 25% Pb", "family": "dipole layers between amorphous silica and largely crystalline hafnia", "design": {"dopant": "Mo", "codopant": "Pb", "share": 25}, "added_cations_1e14_per_cm2": {"Mo": 5.44, "Pb": 1.81}, "method": "Learned potentials made this structure. NEP89 quenched the two films, and PET-MAD relaxed them, and then, with every mass set to 25 u, melted the middle of the stack at 5000 K, held it at 3200 K for 4.5 ps, cooled it to 1400 K in 9 ps and then to 100 K, and relaxed it. r²SCAN at 500 eV (PAW, Γ point, dipole correction) then relaxed it for up to 12 steps, towards 0.12 eV/Å. Atoms tagged 0 stayed where the potentials put them, and those tagged 2 moved as one body. The undoped stacks' and crystalline oxides' values were calculated beforehand in the DFT code, with the same PAW files. A threshold shift is the vacuum step of a blank, which is the same stack with a layer of HfO₂, less this stack's.", "check_against_measurements": "This method missed its check: for six elements, differences between mean shifts were 0.32 V off, where 0.25 was allowed and predicting no change gives 0.44. That supports a large change's direction, and not its size. The other quantities are unchecked. No measured shift was compared for Mo. No measured shift was compared for Pb.", "limits": "There is no silicon channel, gate metal or fixed charge, and the layer was put at the interface by hand. The potentials have no explicit long-range electrostatics. PET-MAD's energies favour large dipoles more than r²SCAN's do, so it probably exaggerates differences between layers. The slab's free faces can set its gap. The melt's height is fixed by an assumed volume for each oxide, which the added thickness mostly repeats.", "note": "This is one small glass. Its step scatters from glass to glass by 0.6 to 1.2 V, depending on the layer, so only the mean of many is a prediction. A state's shares are as the DFT code divides it among the atoms, and another division would give other shares.", "zero_of_the_shifts": "The blank only adds HfO₂ to HfO₂, which should shift nothing, yet its vacuum step lies 0.26 ± 0.05 V from that of the stack with no layer, for an unknown cause. So the zero of these shifts is unsure by about that much, and those from the blank were mostly more negative than the measured ones.", "threshold_shift_of_all_cells_V": {"mean": -0.467, "standard_error": 0.072, "cells": 124, "mean_from_the_stack_with_no_layer": -0.209}, "r2SCAN": {"vacuum_step_hafnia_less_silica_eV": -1.977, "slab_gap_eV": 1.963, "highest_filled_state_shares": {"O": 0.77, "Si": 0.0, "Hf": 0.02, "Pb": 0.18, "Mo": 0.02}, "lowest_empty_state_shares": {"O": 0.35, "Si": 0.0, "Hf": 0.04, "Pb": 0.02, "Mo": 0.58}, "threshold_shift_V": 0.033, "largest_force_left_eV_per_angstrom": 0.084, "dopants": {"Mo": {"effective_coordination_number": 4.06, "oxygen_bond_angstrom": 1.801, "share_of_its_oxygens_on_Si": 0.15, "share_of_its_oxygens_on_Hf": 0.62}, "Pb": {"effective_coordination_number": 5.36, "oxygen_bond_angstrom": 2.502, "share_of_its_oxygens_on_Si": 0.25, "share_of_its_oxygens_on_Hf": 0.83}}, "Si_O_Si_bridges": 45, "oxygens_on_one_Si": 6, "O_O_bonds": 0}, "structure_from_the_learned_potentials": {"cell_angstrom": [10.5, 10.5, 31.0], "elements": "O O O O O Si Si O Si Si Si Si O O O O O O Si O O O Si O Si Si O Si Si O O O O O O Si O O O O Si O O O O Si Si Si O O O Si Si Si O O O O O O O Si O O O Si O O Si Si O O Hf Hf O Hf Hf O Hf O O O O O Hf O O O O Hf O O Hf Hf Hf Hf Hf O Hf O O Hf Hf O O O O O O O O Hf O O Hf O Hf O O O O O Hf O O Hf O O O O O Hf O O O O Hf O Hf O O O Hf O O O O Pb O Mo Mo Mo Mo Mo Pb O O O O O O O O O O O Mo O O O O O", "tags": "1110001010101101001111000100110001011100111010110101001111011100011100002121211222111211111221211111222121112222222222212111111221222111211212221111111111111111111111111111", "positions_angstrom": [[7.466, 0.703, 10.022], [1.264, 7.845, 9.884], [2.1, 8.803, 15.329], [3.056, 2.138, 5.459], [9.836, 2.84, 7.751], [6.588, 8.017, 8.708], [9.217, 7.31, 12.149], [6.633, 6.939, 7.504], [2.783, 8.222, 9.504], [5.746, 5.693, 7.016], [5.91, 3.665, 11.483], [9.728, 3.36, 6.197], [9.524, 9.692, 10.497], [7.635, 6.752, 14.741], [7.892, 8.933, 8.554], [2.889, 0.334, 11.181], [4.562, 0.267, 6.626], [6.863, 2.815, 7.691], [6.436, 6.701, 11.559], [2.156, 2.725, 11.494], [6.977, 2.575, 12.036], [6.277, 7.283, 10.076], [1.737, 2.535, 6.292], [1.404, 1.349, 7.368], [3.181, 6.99, 6.872], [0.519, 6.417, 10.113], [0.522, 5.616, 8.7], [4.098, 9.515, 7.492], [9.683, 10.121, 12.047], [4.038, 9.438, 13.119], [2.936, 9.624, 8.644], [5.341, 8.984, 8.382], [10.031, 4.957, 6.322], [0.487, 0.578, 12.215], [1.696, 6.51, 6.47], [1.538, 1.261, 11.153], [3.595, 8.155, 10.884], [2.811, 7.199, 13.338], [3.284, 7.019, 8.506], [5.412, 4.876, 8.377], [4.064, 0.345, 12.336], [0.696, 1.51, 9.81], [6.643, 5.098, 11.443], [1.871, 3.975, 7.061], [4.517, 3.869, 12.295], [6.883, 3.196, 6.097], [2.272, 7.272, 14.858], [3.18, 3.072, 12.712], [3.531, 8.483, 6.37], [2.166, 3.986, 13.626], [0.426, 2.668, 5.336], [3.899, 7.964, 12.453], [5.512, 3.273, 8.492], [0.095, 1.511, 8.324], [9.541, 6.86, 10.618], [7.643, 7.545, 12.188], [1.064, 5.551, 11.401], [0.927, 6.421, 14.769], [6.562, 4.777, 5.967], [5.577, 0.428, 11.767], [8.283, 0.345, 12.465], [8.536, 10.183, 9.329], [9.449, 0.382, 8.226], [4.343, 6.039, 6.291], [8.344, 2.953, 5.489], [7.079, 1.011, 11.587], [5.486, 2.986, 10.059], [5.203, 7.032, 12.524], [0.892, 5.282, 7.162], [4.426, 1.811, 6.25], [4.299, 2.592, 7.673], [5.72, 2.302, 5.401], [7.412, 1.74, 25.234], [0.543, 2.815, 21.548], [2.159, 0.596, 25.653], [0.346, 7.826, 21.558], [3.911, 1.747, 25.233], [5.657, 9.433, 22.029], [9.568, 6.115, 15.498], [2.156, 5.85, 25.661], [0.409, 3.0, 23.654], [9.159, 8.29, 25.602], [2.336, 6.769, 21.408], [5.624, 1.641, 21.938], [3.99, 2.889, 21.518], [5.664, 0.596, 25.656], [6.703, 3.835, 19.788], [3.302, 8.819, 17.622], [7.94, 5.27, 16.797], [7.276, 2.925, 21.508], [2.469, 5.781, 18.509], [0.407, 5.525, 23.846], [3.907, 7.0, 25.231], [1.91, 0.02, 20.265], [9.16, 9.658, 24.124], [5.691, 5.607, 20.295], [7.482, 7.86, 21.538], [2.382, 1.647, 21.404], [5.787, 0.237, 20.484], [5.715, 7.467, 16.697], [9.157, 5.848, 25.664], [0.408, 1.743, 25.234], [5.66, 9.661, 24.128], [3.679, 3.162, 17.415], [5.659, 5.852, 25.66], [9.172, 6.889, 21.945], [4.74, 1.94, 19.637], [6.314, 2.512, 17.31], [7.412, 0.275, 23.836], [5.658, 3.038, 25.608], [9.16, 3.035, 25.616], [2.158, 9.664, 24.124], [2.156, 8.291, 25.597], [0.408, 8.251, 23.644], [7.41, 6.997, 25.233], [0.408, 0.278, 23.838], [9.159, 4.407, 24.141], [7.418, 2.998, 23.655], [5.655, 8.292, 25.603], [3.137, 6.445, 15.972], [3.91, 8.252, 23.644], [7.253, 9.304, 20.024], [4.064, 6.972, 17.724], [0.977, 3.811, 19.806], [3.909, 9.86, 20.208], [9.074, 10.315, 20.066], [0.363, 9.116, 19.968], [7.414, 8.247, 23.646], [3.908, 5.524, 23.848], [1.928, 0.436, 18.294], [3.912, 0.278, 23.84], [5.659, 4.412, 24.138], [2.161, 3.038, 25.608], [4.439, 7.214, 19.706], [9.182, 3.635, 21.824], [5.676, 4.235, 22.026], [0.407, 6.999, 25.23], [10.155, 4.241, 14.61], [3.991, 8.185, 21.484], [9.158, 0.591, 25.654], [5.326, 5.229, 18.087], [7.411, 5.524, 23.847], [2.156, 4.411, 24.137], [3.911, 3.0, 23.651], [10.456, 5.481, 17.142], [8.343, 10.483, 15.268], [3.696, 1.628, 13.286], [1.785, 4.358, 16.283], [5.647, 6.915, 21.874], [5.161, 3.255, 18.282], [2.404, 10.119, 16.699], [6.544, 6.034, 15.922], [1.951, 5.339, 20.147], [9.479, 9.888, 16.35], [9.056, 5.0, 18.926], [2.117, 4.167, 21.998], [7.686, 1.296, 20.406], [3.524, 0.654, 16.025], [0.578, 0.193, 16.05], [9.91, 8.667, 12.762], [3.84, 4.421, 20.176], [5.523, 4.926, 15.148], [7.424, 6.508, 19.973], [9.598, 8.107, 16.202], [9.143, 9.426, 21.933], [9.015, 10.355, 18.027], [0.385, 4.557, 12.96], [9.578, 6.056, 13.116], [0.05, 1.157, 20.554], [10.081, 3.367, 12.119], [0.365, 6.253, 20.105], [2.106, 9.282, 21.966]]}, "structure_after_r2SCAN": {"cell_angstrom": [10.5, 10.5, 31.0], "elements": "O O O O O Si Si O Si Si Si Si O O O O O O Si O O O Si O Si Si O Si Si O O O O O O Si O O O O Si O O O O Si Si Si O O O Si Si Si O O O O O O O Si O O O Si O O Si Si O O Hf Hf O Hf Hf O Hf O O O O O Hf O O O O Hf O O Hf Hf Hf Hf Hf O Hf O O Hf Hf O O O O O O O O Hf O O Hf O Hf O O O O O Hf O O Hf O O O O O Hf O O O O Hf O Hf O O O Hf O O O O Pb O Mo Mo Mo Mo Mo Pb O O O O O O O O O O O Mo O O O O O", "tags": "1110001010101101001111000100110001011100111010110101001111011100011100002121211222111211111221211111222121112222222222212111111221222111211212221111111111111111111111111111", "positions_angstrom": [[7.463, 0.68, 10.04], [1.235, 7.852, 9.851], [2.222, 8.595, 15.519], [3.056, 2.138, 5.459], [9.836, 2.84, 7.751], [6.588, 8.017, 8.708], [9.27, 7.274, 12.213], [6.633, 6.939, 7.504], [2.766, 8.215, 9.507], [5.746, 5.693, 7.016], [5.926, 3.637, 11.475], [9.728, 3.36, 6.197], [9.529, 9.688, 10.499], [7.672, 6.129, 14.791], [7.892, 8.933, 8.554], [2.896, 0.299, 11.175], [4.562, 0.267, 6.626], [6.863, 2.815, 7.691], [6.469, 6.679, 11.582], [2.19, 2.692, 11.486], [6.976, 2.539, 12.039], [6.354, 7.331, 10.121], [1.737, 2.535, 6.292], [1.404, 1.349, 7.368], [3.181, 6.99, 6.872], [0.523, 6.413, 10.114], [0.522, 5.616, 8.7], [4.098, 9.515, 7.492], [9.689, 10.11, 12.049], [3.983, 9.383, 13.13], [2.936, 9.624, 8.644], [5.341, 8.984, 8.382], [10.031, 4.957, 6.322], [0.489, 0.577, 12.214], [1.696, 6.51, 6.47], [1.55, 1.235, 11.144], [3.52, 8.08, 10.924], [2.876, 7.084, 13.464], [3.284, 7.019, 8.506], [5.412, 4.876, 8.377], [4.057, 0.288, 12.347], [0.702, 1.503, 9.81], [6.646, 5.076, 11.419], [1.871, 3.975, 7.061], [4.546, 3.824, 12.308], [6.883, 3.196, 6.097], [2.375, 7.078, 15.005], [3.211, 3.022, 12.711], [3.531, 8.483, 6.37], [2.213, 3.943, 13.619], [0.426, 2.668, 5.336], [3.87, 7.894, 12.491], [5.512, 3.273, 8.492], [0.095, 1.511, 8.324], [9.555, 6.834, 10.668], [7.685, 7.422, 12.32], [1.118, 5.544, 11.382], [1.023, 6.238, 14.971], [6.562, 4.777, 5.967], [5.581, 0.369, 11.802], [8.282, 0.312, 12.487], [8.54, 10.176, 9.331], [9.449, 0.382, 8.226], [4.343, 6.039, 6.291], [8.344, 2.953, 5.489], [7.076, 0.972, 11.607], [5.487, 2.968, 10.055], [5.213, 7.017, 12.514], [0.892, 5.282, 7.162], [4.426, 1.811, 6.25], [4.299, 2.592, 7.673], [5.72, 2.302, 5.401], [7.565, 1.416, 25.453], [0.695, 2.538, 21.757], [2.312, 0.272, 25.872], [0.501, 7.521, 21.769], [4.064, 1.423, 25.452], [5.806, 9.131, 22.247], [9.652, 5.815, 15.62], [2.309, 5.526, 25.88], [0.562, 2.676, 23.874], [9.312, 7.966, 25.822], [2.497, 6.456, 21.624], [5.773, 1.351, 22.149], [4.132, 2.606, 21.735], [5.817, 0.272, 25.876], [6.822, 3.517, 19.98], [3.587, 8.6, 17.728], [8.072, 4.956, 17.023], [7.422, 2.637, 21.706], [2.612, 5.523, 18.674], [0.56, 5.201, 24.066], [4.06, 6.676, 25.45], [2.058, -0.264, 20.504], [9.313, 9.334, 24.344], [5.829, 5.316, 20.479], [7.635, 7.547, 21.752], [2.525, 1.364, 21.634], [5.936, -0.058, 20.713], [5.875, 7.077, 16.804], [9.31, 5.524, 25.883], [0.562, 1.419, 25.453], [5.814, 9.337, 24.347], [3.659, 2.908, 17.721], [5.812, 5.528, 25.88], [9.329, 6.572, 22.129], [4.85, 1.64, 19.864], [6.275, 2.176, 17.474], [7.565, -0.049, 24.055], [5.812, 2.714, 25.827], [9.313, 2.711, 25.836], [2.311, 9.34, 24.344], [2.309, 7.967, 25.816], [0.561, 7.927, 23.863], [7.563, 6.673, 25.452], [0.561, -0.046, 24.058], [9.312, 4.083, 24.361], [7.572, 2.674, 23.874], [5.808, 7.968, 25.822], [3.264, 6.25, 16.111], [4.063, 7.928, 23.864], [7.409, 9.001, 20.262], [4.216, 6.708, 17.881], [1.14, 3.541, 20.014], [4.055, 9.559, 20.434], [9.228, 10.016, 20.284], [0.522, 8.828, 20.196], [7.567, 7.923, 23.866], [4.061, 5.2, 24.067], [2.1, 0.119, 18.531], [4.066, -0.046, 24.06], [5.812, 4.088, 24.358], [2.314, 2.714, 25.828], [4.566, 6.924, 19.886], [9.329, 3.338, 22.044], [5.819, 3.942, 22.234], [0.56, 6.675, 25.45], [10.195, 4.093, 14.545], [4.142, 7.881, 21.688], [9.311, 0.267, 25.874], [5.446, 4.927, 18.283], [7.564, 5.2, 24.066], [2.309, 4.087, 24.356], [4.064, 2.676, 23.87], [10.578, 5.114, 17.236], [8.471, 10.362, 15.504], [3.692, 1.573, 13.296], [1.938, 4.139, 16.324], [5.783, 6.612, 22.067], [5.195, 2.961, 18.494], [2.56, 9.874, 16.899], [6.629, 5.571, 16.106], [2.11, 5.073, 20.318], [9.554, 9.606, 16.541], [9.214, 4.714, 19.107], [2.269, 3.877, 22.218], [7.847, 0.993, 20.644], [3.591, 0.474, 16.184], [0.678, -0.126, 16.337], [9.928, 8.666, 12.77], [3.975, 4.118, 20.364], [5.534, 4.424, 15.495], [7.563, 6.202, 20.168], [9.563, 7.833, 16.252], [9.301, 9.105, 22.148], [9.108, 9.971, 18.248], [0.442, 4.508, 12.916], [9.759, 6.068, 13.176], [0.194, 0.873, 20.775], [10.102, 3.394, 12.014], [0.537, 5.999, 20.263], [2.256, 8.974, 22.188]]}, "run_times": ["melt and quench of 2 cells with the learned potential PET-MAD, 64 runs (172 atoms): 2,298 to 9,386 s each on 4 vCPUs (AMD EPYC, Intel Xeon).", "r²SCAN relaxation, 128 runs (172 atoms): 112 to 1,208 s each on 16 vCPUs (AMD EPYC, Intel Xeon).", "HSE06 single point, 4 runs (172 atoms): 526 to 946 s each on 16 vCPUs (AMD EPYC, Intel Xeon)."]}